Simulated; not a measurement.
{"formula": "Cs3PbMn2Br9", "space_group": "P-3m1", "property": "altermagnetism and spin splitting", "method": {"name": "r²SCAN+U+rVV10 (U = 1.7 eV on Mn)", "program": "dft", "known_error": "Its classing of a given order agreed with a second analysis for all 137 antiferromagnets in our tests, so it is as sure as the calculated order and structure."}, "notes": ["In the calculated order, spins are opposed in all of the Mn–Mn pairs at 5.40 Å and in none at 7.81 Å. The real crystal's pattern can be another.", "The values leave out spin–orbit coupling.", "The remaining notes are on the crystal's structure and ground state.", "In our tests on five chlorides and bromides, the gap in r²SCAN with a U was up to 1.5 eV too narrow.", "With spin–orbit coupling a gap in r²SCAN+U+rVV10 is usually too narrow, so it needn't be nearer the real one than the gap without.", "r²SCAN+U+rVV10 can choose the wrong magnetic order, or give one to a crystal that really has none."], "caution": "The crystal's structure or ground state is in some doubt; see the notes after the results.", "structure": {"cell": {"a": 7.81, "c": 9.621}, "sites": [["Cs", "1a", 0, 0, 0], ["Cs", "2d", "1/3", "2/3", 0.3308], ["Pb", "1b", 0, 0, 0.5], ["Mn", "2d", "1/3", "2/3", 0.8461], ["Br", "3e", 0.5, 0, 0], ["Br", "6i", 0.1751, 0.8249, 0.6813]], "relaxed_in": "r²SCAN+U+rVV10 (U = 1.7 eV on Mn)", "starting_structure": "a calculated one from the Alexandria database"}, "values": {"is_altermagnet": false, "largest_spin_moment_within_a_sphere_μB": 4.52}, "ground_state": {"method": "r²SCAN+U+rVV10", "program": "dft", "energy_above_hull_meV_per_atom": 26, "magnetic_order": "antiferromagnetic"}, "notes_on_the_results": {"notes": ["It isn't an altermagnet, since an inversion takes one spin's atoms to the other's, which makes the two spins' bands the same at every k-point. None of the orders that were searched is one.", "The remaining notes are on the crystal's structure and ground state.", "In rougher runs, whose k-points may differ, another magnetic order lies only 1.3 meV per Mn above the one that is given, and has a gap in r²SCAN+U+rVV10 that is about 0.3 eV narrower."]}}